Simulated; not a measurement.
{"formula": "Sr2MgRh4Bi3", "space_group": "P-4m2", "property": "optical response and colour of a metal", "method": {"name": "r²SCAN", "program": "dft", "known_error": "In our tests on 21 metals, its reflectance near 633 nm missed the measured one by 4 percentage points in the median, but by 19 to 28 in copper, TiN and AuAl₂, and in an earlier test by 38 in VN."}, "notes": ["The spectrum is that of independent particles, without local fields or spin–orbit coupling. The free electrons' damping isn't calculated, but taken as 0.1 eV. The transitions between bands are smeared by 0.1 eV, and their lifetimes, which would smooth peaks and dips, are left out.", "A reflectance is a flat surface's at normal incidence, and the colour is that of its mirror reflection in daylight. They and ε are means over polarisations. The film is free-standing and has that mean ε, and the sunlight is AM1.5G. The sphere is far smaller than the wavelength, and a value for a range is a mean over photon energy.", "The lowest plasmon is taken as the first energy at which ε₁ rises through zero with an ε₂ under 2, or under 5 if that zero is sharp. The strongest peak of energy loss can lie far higher. Over 8 eV ε₁ often grazes zero, so the plasmon can be many eV wide, and another zero could have counted. Its energy hasn't been tested against measurement."], "structure": {"cell": {"a": 4.49, "c": 11.392}, "sites": [["Sr", "2g", 0, 0.5, 0.2489], ["Mg", "1a", 0, 0, 0], ["Rh", "1c", 0.5, 0.5, 0.5], ["Rh", "1d", 0, 0, 0.5], ["Rh", "2g", 0, 0.5, 0.868], ["Bi", "1b", 0.5, 0.5, 0], ["Bi", "2g", 0, 0.5, 0.6328]], "relaxed_in": "r²SCAN", "starting_structure": "a calculated one from the Alexandria database"}, "values": {"unscreened_plasma_energy_of_free_electrons_eV": 3.39, "least_unscreened_plasma_energy_over_polarisations_eV": 3.1, "polarisation_of_plasmon_and_onset": "across c", "lowest_plasmon_eV": 11.41, "interband_onset_eV": null, "reflectance_percent": {"450 nm": 48, "550 nm": 54, "633 nm": 56, "650 nm": 55}, "permittivity_at_633_nm": {"ε1": -3.5, "ε2": 16}, "interband_ε2": {"0.5 eV": 56, "0.75 eV": 35, "1 eV": 30, "1.25 eV": 21, "1.5 eV": 17, "2 eV": 16, "3 eV": 6.5, "5 eV": 6.0}, "plasmonic_quality_−ε1/ε2_at_633_nm": 0.21, "colour_CIELAB": {"L*": 78, "a*": 1, "b*": 7, "C*": 7}, "sunlight_absorbed_by_an_opaque_piece_percent": 44, "daylight_through_a_10_nm_film_percent": 35, "width_of_hyperbolic_range_eV": 0.0, "absorption_of_a_small_sphere_in_water_um2_per_um3": {"400 to 700 nm": 26, "700 to 1350 nm": 6.7}, "mean_interband_ε2_from_800_to_2500_nm": 30}, "ground_state": {"method": "r²SCAN", "program": "dft", "energy_above_hull_meV_per_atom": 62, "magnetic_order": "none"}, "notes_on_the_results": {"notes": ["The free electrons' plasma energy is 3.39 eV (3.5 across c and 3.1 along c). The plasmon is given for light polarised across c, where the crystal conducts best. That polarisation's ε₁ first rises through zero at 1.22 eV, but with an ε₂ of 19 that is too damped to count as a plasmon. The lowest zero that is sharp, or has little loss, is the plasmon at 11.41 eV.", "Up to 8 eV, the mean ε₂ of the transitions between bands has a local peak of 7.0 at 6.8 eV. For light polarised across c, the ε₂ of the transitions between bands is already over 1 at 0.3 eV, the lowest energy that is looked at, so no onset is given. A clear window, in which it stays under 1 just above the plasmon, is looked for only where the plasmon lies under 5 eV.", "At 633 nm, by axis, ε is −0.99 + 17i across c and −8.4 + 15i along c. Depending on the polarisation, it reflects 52% across c and 63% along c, a contrast of 10 points by the unrounded values.", "The absorption of a small sphere of it in water has no strong, clear peak between 0.5 and 5 eV. The sphere's plasmon needs ε₁ near −3.5 and a small ε₂.", "From 2.93 eV to 3.59 eV, ε₁ is negative for one polarisation and positive for another, and that is the widest of several such stretches. But to count as hyperbolic it has to be larger in size than ε₂ in both, and no such range is 0.05 eV wide. Within that stretch it comes nearest at 3.13 eV, where ε is −1.7 + 6.5i across c and 1.3 + 4.9i along c."]}, "run_times": {"this_property": ["r²SCAN single point with independent-particle optics (10 atoms, 256 k-points, 128-point k-mesh for the optics, 169 bands, k·p interpolation between the k-points): 2.7 min on 4 vCPUs (AMD EPYC)."]}}